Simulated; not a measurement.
{"defect": "a dangling bond on O, backed by two Hf", "passivant": "F in place of the O", "place": "1.2 Å into the amorphous HfO₂ from interface 1, monolayer MoS₂ under amorphous HfO₂", "stack": "amorphous HfO₂ on monolayer MoS₂", "series": ["one dangling bond's passivants (at H193, a dangling bond on O, backed by two Hf) in a stack of amorphous HfO₂ on monolayer MoS₂, by the passivant", "F in place of the O on the dangling bonds in a stack of amorphous HfO₂ on monolayer MoS₂", "F in place of the X (X is the site's own atom), at the dangling bond that H193 leaves in a stack of amorphous HfO₂ on monolayer MoS₂, and in stacks of the same bonding, by the sheet's metal"], "model": "The clean cell has 198 atoms and is 12.7 × 11.0 Å in the plane. It repeats 6 Å of monolayer MoS₂ and 13 Å of amorphous HfO₂, with no vacuum. The periodic stack alternates unstrained monolayer MoS₂ with amorphous HfO₂, whose outermost O atoms are 11 Å apart, across van der Waals gaps. One S atom has a weak bond of 2.9 Å to an exposed Hf. The oxide's faces have 2.9 hydroxyl groups per nm². The oxide was melted and quenched alone, between flat walls, on the learned potential NEP89, and then annealed on the learned potential PET-MAD, while a restraint kept the film from polarising along the normal. This one was chosen from 8 that r²SCAN+rVV10 relaxed, by their energies, gaps, built-in fields and odd coordinations. r²SCAN+rVV10 aged it by keeping whichever of 252 local disturbances lowered it without ordering the glass further, and relaxed its atoms and its period. It is one model of many possible local structures.", "method": "Plane-wave PAW DFT in our DFT code, with waves that fade out about a cutoff of 510 eV and end at 561, the one k-point (¼, ¼, ¼) and 0.01 eV of Gaussian smearing. The meta-GGA r²SCAN and the screened hybrid HSE06 each relaxed all the atoms, at a fixed lattice. In this stack r²SCAN has rVV10 and HSE06 has D3(BJ), and the others have no dispersion. In the model that corrects for periodic images, the sheet has its bulk crystal's permittivities over one layer's spacing, and a further 0.6 Å of vacuum, with smoothed edges, parts it from the insulator on each side. That width was fitted to the far atoms' potentials in 58 charged states of such stacks with glasses, and in five with h-BN. The learned potential PET-MAD, which knows no charge, relaxed 9 starts of the bare defect and 11 with the passivant, and proposed their forms. Rough neutral single points, and then the relaxed states' orbitals, suggested which charges could be stable with the Fermi level between about -0.8 and 3.7 eV on HSE06's scale below. No charge past ±4 was tried, nor past ±2 in a cell that differs from the clean one only by an O atom or an added H. r²SCAN relaxed the likeliest forms, and any that were built by rule, with the charge +1, 0 or −1 when bare and 0 with the passivant. HSE06 relaxed the lowest of them, and further starts. Each charge's lowest state was then solved again with a free spin and a search for lower electronic states. A charge counts only if it stays at the defect, and its periodic images are removed by this study's own solution of Komsa and Pasquarello's model for layered dielectrics. The single points are only of the charges that HSE06 holds. So small a cell can't show a shallow level. A layer's band edges are calculated apart, in the same functional on a k-mesh, and lined up by the potential at its inner atoms. They are the bulk material's, and lack a thin layer's confinement, though a monolayer's are those of the lone sheet. A crystal's have r²SCAN's shift from spin–orbit coupling, which nothing else has, and a glass's lie in the tails of its bands. No energy has vibrations or temperature.", "known_errors": "Against 10 measured activation energies of H₂'s reaction with dangling bonds and of the H's loss, with zero-point terms, HSE06 was 0.35 eV off on average (16% of their size). That missed our marks, but beat predicting no change between like cases. The others' mean misses were: HISS 0.36 eV (17%), r²SCAN 0.39 eV (18%). At the Si and Ge of a channel, its barriers counted from H₂ in the gas were on average 0.33 eV too low (21%), and its energies to free an H atom 0.48 eV too high (18%). Some of the measured barriers count from H₂ dissolved in the oxide, which could move that first error by 0.1 eV (6%) either way. Those are all in Si, SiGe, SiC or SiO₂, and no other material's, passivant's or step's energy was checked. r²SCAN's anharmonic X–H stretches were on average 2.6% from 12 measured ones, some of them on free surfaces. That failed our check, as it did no better between like cases than predicting no change. Against 10 measured levels of dangling bonds at Si and SiC under SiO₂, HSE06 was 0.58 eV off on average (28% of the gap). That failed our check, as it did no better between like cases than predicting no change. On Si its +1/0 levels were on average 0.31 eV too low (28%), and its 0/−1 levels 0.13 eV too high (12%). On SiC those of a C adatom over a second-layer C, which may not be the measured centre, were 2.01 eV too high (62%). Against 46 measured levels of main-group defects in bulk crystals, placed in the middle of such stacks' channels, HSE06 gave a value for 43, and was 0.13 eV off on average (7% of the gap). That missed our marks, but beat predicting no change between like cases. Against 24 measured levels of transition metals placed likewise, HSE06 was 0.18 eV off on average (13% of the gap). That passed our check. Against 9 measured levels in insulators, which are less surely assigned, HSE06 gave a value for 7, and was 0.54 eV off on average (8% of the insulator's calculated gap), mostly too low. That missed our marks, but beat predicting no change between like cases. Against 36 measured valence offsets at insulators, HSE06 was 0.73 eV off on average (36% of their size), mostly too low. That missed our marks, but beat predicting no change between like cases. HSE06's isotropic hyperfine couplings were a median of 22% from 9 measured ones. That missed our marks, but beat predicting no change between like cases. A 4×4 k-mesh moved r²SCAN's formation energies of seven defects by up to 0.03 eV (about 1%) in a stack on Si that is 12 Å wide, and a Si vacancy's by 0.18 eV (about 5%) in one of 11 Å. The search for forms had one round unless the method says two, and it can miss a lower one, above all in a glass. After one round, a harder search put some charge over 0.1 eV lower in r²SCAN in 18 of 70 random defects, by 0.55 eV on average (19% of those formation energies) and up to 1.3. After two, a third round did so in 8 of 50 others, by 0.47 eV on average (23% of those formation energies) and up to 1.0. A state with fewer than two unpaired electrons had our DFT code's light search for lower electronic states, and its standard one lowered none of 180 such states. In 139 defects, VASP's r²SCAN levels on the same structures differed by 0.02 eV on average (0.8% of the first layer's HSE06 gap). In 73 cases drawn at random, a wider search from another seed found a passivated form over 0.1 eV lower in r²SCAN for 21, by up to 3.44 eV (74% of its binding energy). In 69 cases, VASP's r²SCAN binding energy on the same structures differed by 0.03 eV on average (0.5%).", "notes": ["Bare: The defect may have further levels in its own layer's wider gap, since a charge whose orbital lies in the bands of monolayer MoS₂ can't be kept on it here.", "Bare: A level within about 1 eV of an edge of amorphous HfO₂ may be that of a carrier which the glass traps by itself, beside the defect.", "With the passivant: No other charge was run, as no form had an orbital at the defect that could take one in that range. This cell can't show a shallow level.", "With the passivant: The defect may have further levels in its own layer's wider gap, since a charge whose orbital lies in the bands of monolayer MoS₂ can't be kept on it here."], "conventions": "Edges, levels and orbitals count from each functional's own valence edge of monolayer MoS₂, where that layer comes nearest to the bare defect. A built-in field makes that edge vary with depth, which moves any energy that changes the charge. A binding energy is what it takes to remove the passivant, and a reaction energy is negative where passivation gives energy off. An energy at an edge or at mid-gap has the Fermi level there in monolayer MoS₂, and each defect in its lowest held charge. Atoms keep their numbers in the clean stack, added ones follow those, and z runs across the layers. Each near atom is at its periodic image nearest the defect, so a bond may cross the cell's edge. An IAO charge is an atom's charge in our DFT code's intrinsic atomic orbitals.", "band_edges_eV": {"HSE06": {"monolayer MoS₂": {"valence": 0.0, "conduction": 2.12}, "amorphous HfO₂": {"valence": -0.83, "conduction": 4.73}}, "HISS": {"monolayer MoS₂": {"valence": 0.0, "conduction": 2.14}, "amorphous HfO₂": {"valence": -1.26, "conduction": 5.1}}, "TASK": {"monolayer MoS₂": {"valence": 0.0, "conduction": 1.76}, "amorphous HfO₂": {"valence": -0.37, "conduction": 4.95}}, "r²SCAN": {"monolayer MoS₂": {"valence": 0.0, "conduction": 1.73}, "amorphous HfO₂": {"valence": -0.42, "conduction": 3.99}}}, "reaction_energy_at_mid-gap_eV": {"exchanging atoms with F₂ molecules and O₂ molecules": {"HSE06": -2.47, "HISS": -2.77, "r²SCAN": -2.25}}, "effect on the gap of monolayer MoS₂": {"bare, it has a deep level in the gap; with the passivant, it is neutral across the gap": ["HSE06", "HISS"], "bare, it has the charge −1 across the gap, as a fixed charge or an ionised acceptor; with the passivant, it is neutral across the gap": ["r²SCAN"]}, "lowest_held_charges_as_the_Fermi_level_rises_through_that_gap": {"bare": {"HSE06": ["+1", "−1"], "HISS": ["+1", "−1"], "TASK": ["−1"], "r²SCAN": ["−1"]}, "passivated": {"HSE06": ["0"], "HISS": ["0"], "r²SCAN": ["0"]}}, "charge_transition_levels_eV": {"bare": {"+1/0, which are never the lowest together in HSE06": {"HSE06": 0.52, "HISS": 0.6, "TASK": -0.07}, "+1/−1": {"HSE06": 0.29, "HISS": 0.39, "TASK": -0.17}, "0/−1, which are never the lowest together in HSE06": {"HSE06": 0.06, "HISS": 0.19, "TASK": -0.27}}, "passivated": "No deep level was found."}, "agreement_of_the_functionals": {"all_give_the_reaction_with_the_elements_one_sign": true, "all_give_one_effect_on_the_gap": false}, "bare_at_mid-gap_in_HSE06": [{"charge": "−1", "net_spin_moment_mu_B": 0, "atoms": [{"atom": "O162", "bonds_angstrom": {"Hf74": 1.941, "Hf89": 1.993}, "bond_angles_degrees": [109.9], "iao_charge": -0.76, "iao_charge_in_the_clean_stack": -0.78}], "new_bonds_angstrom": {"Hf52–O143": 2.12, "Hf58–O159": 2.5}, "largest_move_of_a_host_atom_angstrom": {"within 5 Å": 0.47, "beyond": 0.39}, "included_correction_for_periodic_images_eV": 0.05}], "passivated_in_HSE06": [{"charge": "0", "net_spin_moment_mu_B": 0, "atoms": [{"atom": "F199", "bonds_angstrom": {"Hf89": 2.092, "Hf74": 2.208}, "bond_angles_degrees": [107.9], "iao_charge": -0.52}], "new_bonds_angstrom": {"Hf74–F199": 2.21, "Hf89–F199": 2.09}, "largest_move_of_a_host_atom_angstrom": {"within 5 Å": 0.05, "beyond": 0.05}, "included_correction_for_periodic_images_eV": 0.0, "near_atoms_angstrom": {"F199": [0.0, 0.0, 0.0], "Hf89": [0.48, 1.74, 1.06], "Hf74": [0.6, -1.73, 1.23], "O98": [1.79, -0.02, 1.73], "O161": [-1.46, 1.27, 2.06], "O99": [-1.18, -2.53, 1.01], "S43": [-1.32, -0.71, -2.72], "O127": [-0.27, 3.12, -0.07], "O144": [0.03, -1.0, 3.12], "O190": [2.41, 2.23, 0.62], "S13": [1.86, -0.71, -2.7], "S15": [0.28, 2.01, -2.72], "O139": [2.1, -2.78, 0.28], "O148": [0.95, 2.17, 3.0], "O167": [-3.08, -1.14, 2.12], "Hf63": [3.75, 0.68, 1.3], "H192": [-3.08, 2.54, -0.65]}}], "run_times": ["r²SCAN relaxation in our DFT code, 7 runs (197 to 198 atoms): 98 to 628 s each on 16 vCPUs (AMD EPYC).", "search of the defect's forms with the learned potential PET-MAD, 3 runs (197 atoms): 85 to 123 s each on 16 vCPUs (AMD EPYC, Intel Xeon).", "r²SCAN single point with a search for lower states in our DFT code, 2 runs (197 to 198 atoms): 418 to 454 s each on 16 vCPUs (AMD EPYC).", "r²SCAN rough single points on the proposed forms in our DFT code, 2 runs (197 atoms): 56 to 175 s each on 16 vCPUs (AMD EPYC, Intel Xeon 6975P-C).", "HSE06 relaxation in our DFT code (198 atoms): 648 s on 16 vCPUs (AMD EPYC).", "HSE06 single point with a search for lower states in our DFT code, 2 runs (197 to 198 atoms): 52 to 58 s each on one H200.", "HSE06 relaxation in our DFT code (197 atoms): 26 s on one H200.", "HSE06 relaxation in our DFT code, 3 runs (197 atoms): 20 to 49 s each on one H100.", "HSE06 single point with a search for lower states in our DFT code, 3 runs (197 atoms): 56 to 59 s each on one H100.", "HISS single point with a search for lower states in our DFT code, 3 runs (197 atoms): 79 to 91 s each on one H200.", "HISS single point with a search for lower states in our DFT code, 2 runs (197 to 198 atoms): 84 to 92 s each on one H100.", "TASK single point with a search for lower states in our DFT code, 4 runs (197 to 198 atoms): 396 to 665 s each on 16 vCPUs (AMD EPYC).", "r²SCAN relaxation in our DFT code, 3 runs (197 atoms): 16 to 23 s each on one H100.", "r²SCAN single point with a search for lower states in our DFT code (197 atoms): 33 s on one H100.", "relaxations with a learned potential, and not DFT, 2 runs (197 atoms): 8 to 14 s each on one shared H100."]}